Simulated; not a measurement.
{"formula": "Zr4Zn2C", "space_group": "Fd-3m", "property": "Bader charges", "method": {"name": "r²SCAN, with Bader's analysis of the density", "program": "our DFT code", "known_error": "In our tests on over 100 crystals, our DFT code's and VASP's mean charges of an element differed by 0.01 e in the median, and by about 0.3 e at most, in perchlorates, where our DFT code's match a calculation with all the electrons."}, "notes": ["Sites are numbered by element in the order of the structure's list, and are given only where an element's atoms differ by 0.05 e or more.", "A Bader charge is not an oxidation state: in a salt it's usually smaller, and in an alloy it also counts how the atoms share the space.", "Our own script averages the atoms' charges, and gives any maximum of the density on a bond between two like atoms of a non-metal or metalloid to those atoms.", "Electrons between the atoms, as in an electride, count as an atom's unless the density has a maximum there."], "caution": "The crystal's structure or ground state is in some doubt; see the notes after the results.", "values": {"mean_charges_e": {"Zr": 1.17, "Zn": -1.24, "C": -2.18}, "charges_of_unlike_sites_e": {"Zr1": 0.76, "Zr2": 1.3}, "mean_basin_volumes_Å3": {"Zr": 16.6, "Zn": 21.0, "C": 14.9}}, "structure": {"origin_choice": 2, "cell": {"a": 12.552}, "sites": [["Zr", "16c", 0, 0, 0], ["Zr", "48f", 0.4421, 0.125, 0.125], ["Zn", "32e", 0.212, 0.212, 0.212], ["C", "16d", 0.5, 0.5, 0.5]], "relaxed_in": "r²SCAN", "starting_structure": "a calculated one from the Alexandria database"}, "ground_state": {"method": "r²SCAN", "program": "our DFT code", "energy_above_hull_meV_per_atom": 50, "magnetic_order": "ferromagnetic", "kind_of_order_is_decided_in_this_method": false}, "notes_on_the_results": {"notes": ["The remaining notes are on the crystal's structure and ground state.", "The magnetic order is undecided, since a rougher run with opposed spins, which are slight within the atomic spheres, ended near or below parallel spins and wasn't followed up. DFT often gives a metal weak moments that the real one lacks, so this one's may not be real."]}, "run_times": {"this_property": ["Our DFT code, r²SCAN single point with Bader charges (28 atoms, 6×6×6 k-mesh, spin-polarised): 53 s on 16 vCPUs (Intel Xeon)."]}}